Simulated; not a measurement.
{"formula": "CoSe", "space_group": "P4/nmm", "property": "surface energy and work function", "of": {"face": "(0 0 1)", "termination": "Se, with 2 Co at 1.46 Å beneath it as cut"}, "method": {"name": "r²SCAN+rVV10 on a slab", "program": "dft", "known_error": "In our r²SCAN tests on four faces of Fe and Ni, work functions were 0.25 to 1.0 eV too low, and Fe's mean surface energy matched measurement; other magnets' are untested."}, "notes": ["The slab was started in the crystal's magnetic order, and no other was tried at the face.", "The surface stress is rough: in our test on one face of a metal, it went from 0.8 to 1.9 N/m with the mesh and the thickness.", "Layers, chains or molecules can stay where the learned potential left them, with forces under the limit, so the outer atoms' moves are unsure.", "The moments are sizes, for each element's outermost atoms, however deep those lie. Each is within a sphere whose radius is about 0.4 of its atom's shortest bond, so a change in that bond at the face changes the value by that alone.", "The cut breaks no bond between nearest neighbours.", "The slab is bare and stoichiometric. A learned potential (PET-OMat) chose its cut and starting positions, from which r²SCAN+rVV10 relaxed it. A reconstruction may have been missed, and no other thickness was tried.", "The remaining notes are on the crystal's structure and ground state.", "Without a U, r²SCAN+rVV10 can turn an insulating sulfide or selenide with moments into a metal, as r²SCAN did GaV₄S₈ in our tests, though most such metals had no gap in HSE06 either.", "r²SCAN+rVV10 can give a metal moments that are too large, or that the real one lacks, and can choose the wrong order.", "r²SCAN puts the magnetic metals Cr, Fe and Co too low in energy beside many of their compounds, so this crystal's energy above the hull may be too high."], "caution": "The crystal's structure or ground state is in some doubt; see the notes after the results.", "structure": {"origin_choice": 2, "cell": {"a": 3.672, "c": 5.452}, "sites": [["Co", "2a", 0.75, 0.25, 0], ["Se", "2c", 0.25, 0.25, 0.2668]], "relaxed_in": "r²SCAN+rVV10", "starting_structure": "a calculated one from the Open Quantum Materials Database", "slab": {"atoms": 16, "thickness_A": 10.9, "surface_cell": {"a": 5.19, "b": 5.19, "gamma": 90.0}}}, "values": {"surface_energy_J_per_m2": 0.24, "cleavage_energy_meV_per_A2": 30.5, "work_function_eV": 4.78, "tensile_surface_stress_averaged_over_directions_N_per_m": 0.1, "outer_atoms_move_out_from_slab_middle_A": {"Se": 0.01}, "moment_within_spheres_of_topmost_atoms_μB": {"Co": 1.62}, "their_moment_within_spheres_in_the_crystal_μB": {"Co": 1.59}}, "ground_state": {"method": "r²SCAN+rVV10", "program": "dft", "energy_above_hull_meV_per_atom": 106, "magnetic_order": "antiferromagnetic"}, "notes_on_the_results": {"notes": ["The remaining notes are on the crystal's structure and ground state.", "Another structure of this formula, one built by analogy with a form of MnSe, in space group F-43m, lies 73 meV per atom below the crystal.", "Another structure of this formula, one from the Materials Project in space group P6_3/mmc, lies 39 meV per atom below the crystal."]}, "run_times": {"this_property": ["The learned potential PET-OMat, first guess at the structure, which DFT may not use (8 atoms): 11 s on 4 vCPUs (AMD EPYC).", "The learned potential PET-OMat, screening and relaxations of candidate slabs (at most 96 atoms, 12 faces): 3.7 min on 16 vCPUs (AMD EPYC).", "r²SCAN+rVV10 relaxation in a fixed cell (16 atoms, 49 k-points, spin-polarised, cell with vacuum, 4 steps): 20 s on 16 vCPUs (AMD EPYC).", "r²SCAN+rVV10 single point, 2 runs (spin-polarised): 26 s (16 atoms, 121 k-points, cell with vacuum) and 65 s (8 atoms, 1,452 k-points) on 16 vCPUs (AMD EPYC).", "Together these used 89 vCPU-minutes."]}}